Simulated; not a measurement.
{"formula": "C", "space_group": "Fmmm", "property": "relaxed structure and formation energy", "method": {"name": "r²SCAN+rVV10", "program": "dft", "known_error": "On layered crystals in our tests, it missed measured formation enthalpies by 0.08 eV per atom and volumes by 1.9% on average. Its competing phases and elements may have used any of our builds. Put on one zero, their energies agreed within 0.13 meV per atom in nine of ten, but about one magnetic run in fifty ended in another state."}, "notes": ["The hull is built from a list of measured and predicted phases of these elements, in the same method. Most of those were relaxed by a learned potential and then loosely by DFT, which in a few left the potential's cell as it was."], "caution": "Some of these results are doubtful; see the notes after them.", "structure": {"cell": {"a": 2.456, "b": 4.251, "c": 6.738}, "sites": [["C", "8h", 0, 0.1667, 0]], "relaxed_in": "r²SCAN+rVV10", "before_relaxation": {"source": "a calculated one from the Alexandria database", "space_group": "Fmmm", "cell": {"a": 2.468, "b": 4.275, "c": 8.391}, "sites": [["C", "8h", 0, 0.1667, 0]]}}, "values": {"formation_energy_eV_per_atom": 0.0, "energy_above_hull_meV_per_atom": 0, "cohesive_energy_eV_per_atom": 7.71, "band_gap_eV": 0.0, "states_at_fermi_level_per_eV_per_atom": 0.008, "unenhanced_sommerfeld_coefficient_mJ_per_K2_per_mol_of_atoms": 0.019, "density_g_per_cm3": 2.27, "volume_Å3_per_atom": 8.79, "magnetic_order": "none", "dimensions_of_bonding": 2, "is_polar": false, "nearest_neighbours_Å": {"C–C": 1.42}, "neighbours": {"C": "3 C at 1.42 Å"}}, "measured": ["Measured on C (graphite, P63/mmc): Sommerfeld coefficient 0.014 mJ/(K²·mol of atoms).", "Measured on C (graphite, P63/mmc): Sommerfeld coefficient 0.0138 mJ/(K²·mol of atoms) (single crystal, natural crystal, measured down to 0.4 K, low-temperature calorimetry).", "Measured on C (diamond, Fd-3m): band gap 5.45 eV (298 K).", "Measured on C (phase not stated): band gap 5.47 eV (indirect).", "Measured on C (phase not stated): band gap 5.2 eV.", "Measured on C (phase not stated): cohesive energy 7.39 eV per atom (heat of sublimation).", "Measured on C (diamond, Fd-3m): cohesive energy 712 kJ/mol.", "Measured on C (diamond, Fd-3m): cohesive energy 710 kJ/mol, or 7.36 eV per atom (approximate value).", "Measured on C (hexagonal, P63/mmc): density 2.26 g/cm³ (293 K).", "Measured on C (phase not stated): density 3.5 g/cm³ (293 K, higher of two allotrope values).", "Measured on C (phase not stated): density 3.52 g/cm³ (single crystal, 298 K, listed as crystal).", "Measured on C (diamond, Fd-3m): formation enthalpy 1.895 kJ/mol (298 K).", "Measured on C (diamond, Fd-3m): formation enthalpy 1.9 kJ/mol, or 0.0197 eV/atom.", "Measured on C (diamond, Fd-3m): formation enthalpy 0.0197 eV/atom.", "Measured: volume 8.74 Å³/atom (diffraction)."], "notes_on_the_results": {"notes": ["DFT reaches this structure both by itself and after a learned potential has taken the relaxation's first steps. No distortion of lower symmetry was looked for, except any that an order of spins or orbitals brings, so the crystal may be unstable against one.", "The states at the Fermi level are averaged over about 0.1 eV. The mesh of k-points doesn't resolve so few, so they and the Sommerfeld coefficient are only rough.", "In a separate calculation of its elastic constants at 0 K, a strain lowered the structure's energy, so it came out mechanically unstable. These values are for it undistorted.", "The crystal's relaxation moved far from the starting structure.", "The strongest bonds, judged by their lengths, form layers, and the shortest contact between those is C–C at 3.44 Å.", "The formation energy is relative to graphite.", "Another structure of this formula, a measured one (COD 1200018) in space group R-3m, lies 2 meV per atom below the crystal, which counts as a tie, and has nearly the same volume.", "No moments survive from a start with parallel spins.", "It has no gap, as the valence and conduction bands overlap, by at least 0.44 eV."]}, "run_times": {"relaxation_and_ground_state": ["The learned potential PET-MAD, first guess at the structure, which DFT may not use (2 atoms): 11 s on 4 vCPUs (Intel Xeon).", "r²SCAN+rVV10 single point, 2 runs (2 atoms, spin-polarised): 6 s (486 k-points) and 6 s (384 k-points) on 4 vCPUs (AMD EPYC).", "r²SCAN+rVV10 relaxation, 5 runs (2 atoms): from 6 s (480 k-points, 7 steps) to 18 s (5,376 k-points, 8 steps) on 4 vCPUs (AMD EPYC), summing to 53 s.", "r²SCAN+rVV10 relaxation (2 atoms, 12,000 k-points, 7 steps): 12 s on 16 vCPUs (AMD EPYC).", "r²SCAN+rVV10 single point with band energies, 3 runs (2 atoms, 2,400 k-points): from 6 s (bands at 52 k-points) to 10 s (bands at 1,791 k-points) on 4 vCPUs (AMD EPYC), summing to 22 s.", "r²SCAN+rVV10 single point with band energies (2 atoms, 2,400 k-points, bands at 6,059 k-points): 9 s on 16 vCPUs (AMD EPYC).", "Together these used 12 vCPU-minutes."]}}